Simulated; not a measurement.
{"formula": "MgAu5As", "space_group": "P4/mmm", "property": "plasma frequency and Fermi velocity", "method": {"name": "r²SCAN", "program": "The DFT code and BoltzTraP2 26.3.1", "known_error": "In our tests on 28 metals, its plasma frequencies missed the measured ones by 13% in the median and were mostly too high, most of all in the magnets Fe and FeSn, at 1.7 and 2.6 times the measured."}, "notes": ["BoltzTraP2 interpolated the bands from 385 irreducible k-points. The sums over the Fermi surface are at 300 K, without spin–orbit coupling. The plasma frequency is Drude's, unscreened. All electrons are taken to have one mean free path λ, which isn't calculated. Correlations that make electrons heavier are left out."], "values": {"plasma_frequency_eV": 6.87, "rms_fermi_velocity_1e5_m_per_s": 10.1, "resistivity_times_mean_free_path_1e-16_ohm_m2": 11.1, "lowest_plasma_frequency_eV": 6.68, "highest_plasma_frequency_eV": 7.23, "resistivity_times_mean_free_path_along_best_axis_1e-16_ohm_m2": 10.4, "resistivity_times_mean_free_path_along_worst_axis_1e-16_ohm_m2": 11.4}, "structure": {"cell": {"a": 4.154, "c": 7.537}, "sites": [["Mg", "1a", 0, 0, 0], ["Au", "1c", 0.5, 0.5, 0], ["Au", "4i", 0, 0.5, 0.2642], ["As", "1d", 0.5, 0.5, 0.5]], "relaxed_in": "r²SCAN", "starting_structure": "a calculated one from the Alexandria database"}, "ground_state": {"method": "r²SCAN", "program": "dft", "energy_above_hull_meV_per_atom": 115, "magnetic_order": "none"}, "notes_on_the_results": {"notes": ["The plasma frequency is 6.68 eV in the ab plane and 7.23 along c, with a root mean square of 6.87. On their own k-mesh, these sums have 0.33 states per eV and atom at the Fermi level.", "The resistivity times λ is 11.4 × 10⁻¹⁶ Ω m² in the ab plane and 10.4 along c, with a harmonic mean of 11.1."]}, "run_times": {"this_property": ["r²SCAN single point with band energies, 2 runs (7 atoms, 384 k-points): 14 s (bands at 72 k-points) and 20 s (bands at 147 k-points) on 4 vCPUs (Intel Xeon).", "r²SCAN single point with band energies, 3 runs (7 atoms, 384 k-points): from 9 s (bands at 385 k-points) to 16 s (bands at 320 k-points) on 16 vCPUs (AMD EPYC), summing to 35 s.", "BoltzTraP2, band interpolation and Boltzmann transport, 3 runs (7 atoms, 5 bands): from 12 s (72 irreducible k-points) to 21 s (385 irreducible k-points) on 4 vCPUs (AMD EPYC), summing to 48 s.", "Together these used 15 vCPU-minutes."]}}